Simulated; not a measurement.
{"formula": "LaScGa", "space_group": "Cmcm", "property": "Bader charges", "method": {"name": "r²SCAN, with Bader's analysis of the density", "program": "our DFT code", "known_error": "In our tests on over 100 crystals, our DFT code's and VASP's mean charges of an element differed by 0.01 e in the median, and by about 0.3 e at most, in perchlorates, where our DFT code's match a calculation with all the electrons."}, "notes": ["A Bader charge is not an oxidation state: in a salt it's usually smaller, and in an alloy it also counts how the atoms share the space.", "Our own script averages the atoms' charges, and gives any maximum of the density on a bond between two like atoms of a non-metal or metalloid to those atoms.", "Electrons between the atoms, as in an electride, count as an atom's unless the density has a maximum there.", "The remaining notes are on the crystal's structure and ground state.", "r²SCAN can give a metal moments that are too large, or that the real one lacks, and can choose the wrong order."], "caution": "The crystal's structure or ground state is in some doubt; see the notes after the results.", "structure": {"cell": {"a": 4.214, "b": 11.859, "c": 6.534}, "sites": [["La", "4c", 0, 0.2898, 0.25], ["Sc", "4a", 0, 0, 0], ["Ga", "4c", 0, 0.5884, 0.25]], "relaxed_in": "r²SCAN", "starting_structure": "a calculated one from the Alexandria database"}, "values": {"mean_charges_e": {"La": 1.08, "Sc": 1.07, "Ga": -2.15}, "mean_basin_volumes_Å3": {"La": 28.6, "Sc": 17.5, "Ga": 35.5}}, "ground_state": {"method": "r²SCAN", "program": "our DFT code", "energy_above_hull_meV_per_atom": 64, "magnetic_order": "ferromagnetic", "kind_of_order_is_decided_in_this_method": false}, "notes_on_the_results": {"notes": ["The remaining notes are on the crystal's structure and ground state.", "The crystal lies 64 meV per atom above another structure of this formula, one from Alexandria in space group P4/nmm.", "The magnetic order is undecided, since the lowest states are too close to rank with confidence."]}, "run_times": {"this_property": ["Our DFT code, r²SCAN single point with Bader charges (6 atoms, 672 k-points, spin-polarised): 33 s on 16 vCPUs (Intel Xeon)."]}}